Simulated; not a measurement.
{"formula": "NiCu2Au", "space_group": "Pmmm", "property": "Bader charges", "method": {"name": "r²SCAN, with Bader's analysis of the density", "program": "our DFT code", "known_error": "In our tests on over 100 crystals, our DFT code's and VASP's mean charges of an element differed by 0.01 e in the median, and by about 0.3 e at most, in perchlorates, where our DFT code's match a calculation with all the electrons."}, "notes": ["A Bader charge is not an oxidation state: in a salt it's usually smaller, and in an alloy it also counts how the atoms share the space.", "Our own script averages the atoms' charges, and gives any maximum of the density on a bond between two like atoms of a non-metal or metalloid to those atoms.", "Electrons between the atoms, as in an electride, count as an atom's unless the density has a maximum there.", "The values leave out spin–orbit coupling."], "values": {"mean_charges_e": {"Ni": 0.03, "Cu": 0.19, "Au": -0.4}, "mean_basin_volumes_Å3": {"Ni": 11.5, "Cu": 10.9, "Au": 17.5}}, "structure": {"cell": {"a": 2.743, "b": 3.364, "c": 5.51}, "sites": [["Ni", "1a", 0, 0, 0], ["Cu", "2t", 0.5, 0.5, 0.2222], ["Au", "1c", 0, 0, 0.5]], "relaxed_in": "r²SCAN", "starting_structure": "a calculated one from the Alexandria database"}, "ground_state": {"method": "r²SCAN", "program": "our DFT code", "energy_above_hull_meV_per_atom": 66, "magnetic_order": "none"}, "run_times": {"this_property": ["Our DFT code, r²SCAN single point with Bader charges (4 atoms, 4,212 k-points): 73 s on 4 vCPUs (Intel Xeon)."]}}